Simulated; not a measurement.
{"formula": "BaPdO2", "space_group": "Cmcm", "property": "electric field gradients and quadrupole couplings", "method": {"name": "r²SCAN", "program": "dft", "known_error": "In our tests on 74 crystals, 83 quadrupole couplings of various elements lay typically 10% from the measured ones, and within 25% four times in five, though small ones can be far off."}, "notes": ["The gradients are for atoms at rest. Vzz is the tensor's principal value of largest size. A coupling is the size of eQVzz/h, for the isotope's tabulated quadrupole moment Q (Stone, IAEA, INDC(NDS)-0833, 2021)."], "caution": "The crystal's structure or ground state is in some doubt; see the notes after the results.", "values": {"sites": {"Ba": {"Vzz_1e21_V_per_m2": -20.5, "asymmetry": 0.74, "isotope": "137Ba", "quadrupole_coupling_size_MHz": 117, "highest_NQR_line_MHz": 63.8}, "Pd": {"Vzz_1e21_V_per_m2": null}, "O": {"Vzz_1e21_V_per_m2": -11.4, "asymmetry": 0.01, "Vzz_axis": "at 86° to its shortest bond (to Pd)", "isotope": "17O", "quadrupole_coupling_size_MHz": 7.06, "highest_NQR_line_MHz": 2.12}}}, "structure": {"cell": {"a": 5.855, "b": 9.1, "c": 5.294}, "sites": [["Ba", "4c", 0, 0.3467, 0.25], ["Pd", "4a", 0, 0, 0], ["O", "8g", 0.2305, 0.0857, 0.25]], "relaxed_in": "r²SCAN", "starting_structure": "a calculated one from the Alexandria database"}, "ground_state": {"method": "r²SCAN", "program": "dft", "energy_above_hull_meV_per_atom": 31, "magnetic_order": "none"}, "notes_on_the_results": {"notes": ["In 10²¹ V/m², Vzz comes out as −9.13 (asymmetry 0.63) at Pd. That isn't given as a value, since it's what is left of large parts that cancel, on which our codes have disagreed.", "Among the atoms of O, Vzz lies along 2 different directions.", "By Löwdin's projections, O's p orbital along the axis of Vzz holds 1.81 electrons, and the two across it 1.56 each on average. These counts move charge from anions to cations, so they compare only between sites with like neighbours, and to about 0.03 electron. In our tests such counts followed large changes of a gradient, but not always those of about 10%.", "The remaining notes are on the crystal's structure and ground state.", "The crystal lies 31 meV per atom above another structure of this formula, one from our own calculations in space group Pnma.", "In our tests on compounds of Rh, Ir, Pd, Pt or Au with oxygen or a halogen, so narrow a gap in r²SCAN was typically 45 to 65% narrower than HSE06's, which may itself be too wide."]}, "run_times": {"this_property": ["r²SCAN single point with electric field gradients (8 atoms, 256 k-points): 10 s on 4 vCPUs (AMD EPYC).", "r²SCAN single point (8 atoms, 256 k-points): 13 s on 4 vCPUs (AMD EPYC).", "Together these used 92 vCPU-seconds."]}}